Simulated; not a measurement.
{"formula": "KPt6AgB2", "space_group": "P6/mmm", "property": "orbital make-up of the electronic states", "method": {"name": "r²SCAN, with Löwdin's projections of the states", "program": "our DFT code", "known_error": "In our tests on 61 crystals, our DFT code and VASP agreed within 0.05 eV on a centre and 1 point on a share nine times in ten, but another choice of orbitals often changes a share by 10 to 60% of itself, and typically moves a centre by 0.1 eV, or by 0.3 for an early metal's d and 0.7 for a metal's p."}, "notes": ["Our DFT code projects the states on free atoms' orbitals, made orthogonal by Löwdin's method, and our own script averages over energy, so counts and shares are approximate.", "A shell's centre is the mean energy of the middle 80% of its filled states, over all its element's atoms, and its marks are the means around their 10% and 90% points. Its count includes its share of the bonds, so a formally empty shell has one too.", "Energies are from the Fermi level, and states are counted down to −12 eV, or −17 for K 3p and B 2p. A shell may have gaps between its marks, so its centre is a mean and needn't be a level. Weight in a distant band can pull a mark far out, and the centre too.", "Densities of states are of both spins, and are converged to about 5%, except beside narrow peaks and in dips. Those at the Fermi level are averaged over about 0.1 eV, so beside a steep edge they take in its tail.", "The empty d shell of K isn't projected on, though those of Ca, Sr and Ba are. So the other atoms' figures take in part of that weight, and can read up to about a fifth higher than they would beside one of those three.", "The rest of the states lies in shells that aren't named, such as most elements' outer s, or in no orbital, as between the atoms. Most metals' empty p shells aren't projected on, so their neighbours' counts and shares take in part of that weight.", "These states are calculated without spin–orbit coupling, which would split Pt 5d."], "values": {"filled_shells": {"K 3p": {"electrons_per_atom": 6.0, "centre_eV": -13.65, "lower_mark_eV": -13.8, "upper_mark_eV": -12.5}, "Pt 5d": {"electrons_per_atom": 8.9, "centre_eV": -3.33, "lower_mark_eV": -6.0, "upper_mark_eV": -1.3}, "Ag 4d": {"electrons_per_atom": 9.9, "centre_eV": -4.05, "lower_mark_eV": -5.0, "upper_mark_eV": -2.3}, "B 2p": {"electrons_per_atom": 2.5, "centre_eV": -5.31, "lower_mark_eV": -7.5, "upper_mark_eV": -1.5}}, "states_at_the_fermi_level_per_eV_per_atom": 0.32, "mean_states_per_eV_per_atom_in_ranges_from_the_fermi_level": {"−1.5 to 0 eV": 0.59, "−0.3 to 0 eV": 0.32, "0 to 0.3 eV": 0.31, "0 to 1.5 eV": 0.27}, "shares_at_the_fermi_level_percent": {"Pt 5d": 64, "B 2p": 10, "Ag 4d": 1, "the rest": 25}, "states_at_the_fermi_level_per_eV_per_atom_of_its_element": {"Pt 5d": 0.34, "Ag 4d": 0.033, "B 2p": 0.16}}, "structure": {"cell": {"a": 5.595, "c": 5.578}, "sites": [["K", "1a", 0, 0, 0], ["Pt", "6i", 0.5, 0, 0.2593], ["Ag", "1b", 0, 0, 0.5], ["B", "2c", "1/3", "2/3", 0]], "relaxed_in": "r²SCAN", "starting_structure": "a calculated one, made by putting other elements into a structure from the Materials Project or the Crystallography Open Database and relaxing it with the learned potential PET-OMat"}, "ground_state": {"method": "r²SCAN", "program": "our DFT code", "energy_above_hull_meV_per_atom": 16, "magnetic_order": "none"}, "notes_on_the_results": {"notes": ["Within 1.5 eV of the Fermi level the density of states, per eV and atom and averaged over about 0.1 eV, is highest (1.42) at the lower end of that range. Within 1.5 eV of the Fermi level it is lowest (0.18) at +0.90 eV."]}, "run_times": {"this_property": ["Our DFT code, r²SCAN single point with density of states (10 atoms, 448 k-points, 2,352-point k-mesh for the density of states): 19 s on 16 vCPUs (Intel Xeon)."]}}